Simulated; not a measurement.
{"formula": "Rb2Y2TeS3", "space_group": "P3m1", "property": "refractive index and optical absorption", "method": {"name": "r²SCAN+rVV10 by independent particles, moved to HSE06's gap, without excitons, local fields, phonons or spin–orbit coupling", "program": "dft", "known_error": "In our tests on 54 crystals with direct gaps over 1.2 eV, it missed the refractive index measured below the gap by 3% on average, while Abbe numbers were about a quarter too high, and absorption near the edge was often only half the measured."}, "notes": ["If p, d or f levels of Te form a band edge, spin–orbit coupling mixes them, which can brighten a weak or forbidden transition, though not one that parity forbids, and can shrink the spread between polarisations.", "The onsets share the error of HSE06's gap. In our tests on 150 semiconductors to which it gave 1 to 4 eV, HSE06 missed the measured gap by 0.3 eV on average, and was up to about 1 eV too narrow in ionic ones.", "The remaining notes are on the crystal's structure and ground state.", "The gap in r²SCAN+rVV10 is typically 20 to 30% too narrow, by our tests.", "With spin–orbit coupling a gap in r²SCAN+rVV10 is usually too narrow, so it needn't be nearer the real one than the gap without."], "caution": "Some of these results are doubtful; see the notes after them.", "values": {"refractive_index_at_long_wavelengths": 2.27, "electronic_permittivity": 5.16, "refractive_index_at_589_nm": 2.45, "refractive_index_at_589_nm_by_polarisation": {"across c": 2.52, "along c": 2.32}, "birefringence_at_long_wavelengths": 0.107, "birefringence_at_589_nm": 0.197, "abbe_number": null, "onset_of_direct_absorption_at_1_per_μm_eV": 2.68, "onset_above_band_gap_eV": 0.95, "onset_of_direct_absorption_at_10_per_μm_eV": 3.01, "direct_absorption_at_589_nm_per_μm": 0, "efficiency_of_an_ideal_solar_cell_0.5_μm_thick_by_direct_absorption_percent": 5.2}, "structure": {"cell": {"a": 4.139, "c": 15.72}, "sites": [["Rb", "1a", 0, 0, 0], ["Rb", "1b", "1/3", "2/3", 0.4771], ["Y", "1c", "2/3", "1/3", 0.2385], ["Y", "1c", "2/3", "1/3", 0.7625], ["Te", "1a", 0, 0, 0.6433], ["S", "1a", 0, 0, 0.33], ["S", "1b", "1/3", "2/3", 0.1468], ["S", "1b", "1/3", "2/3", 0.8523]], "relaxed_in": "r²SCAN+rVV10", "starting_structure": "a calculated one from the Open Quantum Materials Database"}, "ground_state": {"method": "r²SCAN+rVV10", "program": "dft", "energy_above_hull_meV_per_atom": 30, "magnetic_order": "none"}, "notes_on_the_results": {"notes": ["Every transition is moved up by 0.51 eV, which makes the least direct gap 2.68 eV, as in HSE06. The band gap in HSE06 is 1.73 eV, and without phonons nothing is absorbed between the two.", "The transition across r²SCAN+rVV10's least direct gap, at M, is weak: its Kane energy 2|p|²/m is 0.75 eV, as a mean over polarisations (1.1 across c and 0.00 along c). The first transition at that point whose mean Kane energy is 1 eV or more lies 1.40 eV higher.", "Some polarisation reaches 1 per μm at 2.68 eV, and at 3.18 eV all of them do, a spread of 0.50 eV. By axis, it is first reached at 2.68 eV across c and 3.18 eV along c.", "Up to 10 eV, the mean ε₂, smoothed by 0.1 eV, has peaks of 4.0 at 3.2 eV, 5.5 at 4.5 eV and 6.9 at 7.3 eV.", "The mean index rises by 0.2271 from 656 to 486 nm, for an Abbe number of 6.4, which doesn't count, since the crystal absorbs at or near those wavelengths.", "Sunlight (AM1.5G) offers 21.6 mA/cm² above the band gap of 1.73 eV, of which a film 500 nm thick on a mirror, with no reflection at its front, absorbs 4.1 by direct transitions. With only the radiative loss of a perfect absorber with that gap, a film's efficiency would be 5.2%. With so indirect a gap a real film also absorbs with a phonon's help, as silicon does, and could be far more efficient.", "Spin–orbit coupling, which is left out, narrows the least direct gap by 0.23 eV, and may move the onsets by as much."]}, "run_times": {"this_property": ["HSE06 single point with band energies (8 atoms, 98 k-points, bands at 2 k-points): 51 s on 16 vCPUs (Intel Xeon).", "r²SCAN+rVV10 single point with independent-particle optics (8 atoms, 98 k-points, 89 bands, k·p interpolation between the k-points): 73 s on 4 vCPUs (Intel Xeon).", "r²SCAN+rVV10 single point with independent-particle optics (8 atoms, 98 k-points, 1 k-point for the optics, 26 empty bands): 34 s on 4 vCPUs (Intel Xeon).", "Together these used 21 vCPU-minutes."]}}